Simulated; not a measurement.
{"series": "Ions by the loss of OAc from MMe2(OAc), in the gas", "what_changes": "the central atom, M", "about": "These values are gathered from the members' own records, and the series may have further members that aren't given here. A pair of members is compared in the methods that have both. The methods disagree on it if two put it in opposite orders, each by more than any stated margin, and it's otherwise too close to tell if one is within that margin. Signs are counted likewise. A percentage is null where the mean size is within the margin. Agreement between methods doesn't show that they're right.", "quantities": [{"quantity": "the threshold at 0 K of dissociative attachment, with the electron on what is lost, in eV", "methods_and_checks": ["A threshold is the least energy that an electron has to bring for the parts at rest, with no barrier or resonance calculated, and a negative one means that the step gives out energy. Single points in PySCF, in a triple-zeta basis with diffuse functions (quadruple zeta for CCSD(T)), on ωB97X-D3(BJ) structures, with a shared spin–orbit shift and, unless the value is vertical, zero-point energy. A member may never have been made. Each ion has the lowest form that any start reached. Other isomers weren't searched for, and may lie lower. Thresholds of attachment aren't checked against measurements."], "members": [{"member": "e⁻ + BMe2(OAc) → BMe2 + OAc⁻", "ωB97M-V": 2.6, "PBE0-D3(BJ)": 2.46, "r²SCAN-D4": 2.36, "B2GP-PLYP-D3(BJ)": 2.44, "CCSD(T)": 2.54}, {"member": "e⁻ + AlMe2(OAc) → AlMe2 + OAc⁻", "ωB97M-V": 2.93, "PBE0-D3(BJ)": 2.7, "r²SCAN-D4": 2.74, "B2GP-PLYP-D3(BJ)": 2.8, "CCSD(T)": 2.87}, {"member": "e⁻ + GaMe2(OAc) → GaMe2 + OAc⁻", "ωB97M-V": 1.84, "PBE0-D3(BJ)": 1.77, "r²SCAN-D4": 1.81, "B2GP-PLYP-D3(BJ)": 1.87, "CCSD(T)": 1.93}, {"member": "e⁻ + InMe2(OAc) → InMe2 + OAc⁻", "ωB97M-V": 1.43, "PBE0-D3(BJ)": 1.32, "r²SCAN-D4": 1.36, "B2GP-PLYP-D3(BJ)": 1.4, "CCSD(T)": 1.46}], "agreement": {"margin": 0.05, "all methods": {"on_each_member's_sign": {"agree": 4, "disagree": 0}, "on_each_pair's_order": {"agree": 6, "disagree": 0}}, "PBE0-D3(BJ) against ωB97M-V": {"on_each_member's_sign": {"agree": 4, "disagree": 0}, "on_each_pair's_order": {"agree": 6, "disagree": 0}, "mean_difference": -0.138, "mean_absolute_difference_as_percent_of_the_mean_size": 6.2, "mean_absolute_difference_in_changes_between_members_as_percent_of_their_mean_size": 9.7}, "r²SCAN-D4 against ωB97M-V": {"on_each_member's_sign": {"agree": 4, "disagree": 0}, "on_each_pair's_order": {"agree": 6, "disagree": 0}, "mean_difference": -0.133, "mean_absolute_difference_as_percent_of_the_mean_size": 6.0, "mean_absolute_difference_in_changes_between_members_as_percent_of_their_mean_size": 14.3}, "B2GP-PLYP-D3(BJ) against ωB97M-V": {"on_each_member's_sign": {"agree": 4, "disagree": 0}, "on_each_pair's_order": {"agree": 6, "disagree": 0}, "mean_difference": -0.0725, "mean_absolute_difference_as_percent_of_the_mean_size": 4.0, "mean_absolute_difference_in_changes_between_members_as_percent_of_their_mean_size": 12.7}, "CCSD(T) against ωB97M-V": {"on_each_member's_sign": {"agree": 4, "disagree": 0}, "on_each_pair's_order": {"agree": 6, "disagree": 0}, "mean_difference": 0.0, "mean_absolute_difference_as_percent_of_the_mean_size": 2.7, "mean_absolute_difference_in_changes_between_members_as_percent_of_their_mean_size": 10.3}}}, {"quantity": "the threshold at 0 K of dissociative ionisation, in eV", "methods_and_checks": ["A threshold is the least energy that an electron has to bring for the parts at rest, with no barrier or resonance calculated, and a negative one means that the step gives out energy. Single points in PySCF, in a triple-zeta basis with diffuse functions (quadruple zeta for CCSD(T)), on ωB97X-D3(BJ) structures, with a shared spin–orbit shift and, unless the value is vertical, zero-point energy. A member may never have been made. Each ion has the lowest form that any start reached. Other isomers weren't searched for, and may lie lower. The check that follows covers only the members that are marked as within it. On 16 measured thresholds of dissociative ionisation (of halomethanes, three hydrides and three carbonyls), ωB97M-V is off by a mean of 0.25 eV (2.1%), which passes the limit of 3% that was set beforehand, as do its trends."], "members": [{"member": "e⁻ + BMe2(OAc) → BMe2⁺ + OAc + 2 e⁻", "ωB97M-V": 11.7, "PBE0-D3(BJ)": 11.55, "r²SCAN-D4": 11.33, "B2GP-PLYP-D3(BJ)": 11.6, "CCSD(T)": 11.85}, {"member": "e⁻ + AlMe2(OAc) → AlMe2⁺ + OAc + 2 e⁻", "ωB97M-V": 12.15, "PBE0-D3(BJ)": 11.92, "r²SCAN-D4": 11.87, "B2GP-PLYP-D3(BJ)": 12.07, "CCSD(T)": 12.28}, {"member": "e⁻ + GaMe2(OAc) → GaMe2⁺ + OAc + 2 e⁻", "ωB97M-V": 10.96, "PBE0-D3(BJ)": 10.7, "r²SCAN-D4": 10.68, "B2GP-PLYP-D3(BJ)": 10.91, "CCSD(T)": 11.13}, {"member": "e⁻ + InMe2(OAc) → InMe2⁺ + OAc + 2 e⁻", "ωB97M-V": 10.47, "PBE0-D3(BJ)": 10.15, "r²SCAN-D4": 10.12, "B2GP-PLYP-D3(BJ)": 10.35, "CCSD(T)": 10.56}], "agreement": {"margin": 0.05, "all methods": {"on_each_member's_sign": {"agree": 4, "disagree": 0}, "on_each_pair's_order": {"agree": 6, "disagree": 0}}, "PBE0-D3(BJ) against ωB97M-V": {"on_each_member's_sign": {"agree": 4, "disagree": 0}, "on_each_pair's_order": {"agree": 6, "disagree": 0}, "mean_difference": -0.24, "mean_absolute_difference_as_percent_of_the_mean_size": 2.1, "mean_absolute_difference_in_changes_between_members_as_percent_of_their_mean_size": 9.3}, "r²SCAN-D4 against ωB97M-V": {"on_each_member's_sign": {"agree": 4, "disagree": 0}, "on_each_pair's_order": {"agree": 6, "disagree": 0}, "mean_difference": -0.32, "mean_absolute_difference_as_percent_of_the_mean_size": 2.8, "mean_absolute_difference_in_changes_between_members_as_percent_of_their_mean_size": 5.9}, "B2GP-PLYP-D3(BJ) against ωB97M-V": {"on_each_member's_sign": {"agree": 4, "disagree": 0}, "on_each_pair's_order": {"agree": 6, "disagree": 0}, "mean_difference": -0.0875, "mean_absolute_difference_as_percent_of_the_mean_size": 0.8, "mean_absolute_difference_in_changes_between_members_as_percent_of_their_mean_size": 4.0}, "CCSD(T) against ωB97M-V": {"on_each_member's_sign": {"agree": 4, "disagree": 0}, "on_each_pair's_order": {"agree": 6, "disagree": 0}, "mean_difference": 0.135, "mean_absolute_difference_as_percent_of_the_mean_size": 1.2, "mean_absolute_difference_in_changes_between_members_as_percent_of_their_mean_size": 4.5}}}, {"quantity": "the threshold at 0 K of dissociative attachment, with the electron on what remains, in eV", "methods_and_checks": ["A threshold is the least energy that an electron has to bring for the parts at rest, with no barrier or resonance calculated, and a negative one means that the step gives out energy. Single points in PySCF, in a triple-zeta basis with diffuse functions (quadruple zeta for CCSD(T)), on ωB97X-D3(BJ) structures, with a shared spin–orbit shift and, unless the value is vertical, zero-point energy. A member may never have been made. Each ion has the lowest form that any start reached. Other isomers weren't searched for, and may lie lower. Thresholds of attachment aren't checked against measurements."], "members": [{"member": "e⁻ + BMe2(OAc) → BMe2⁻ + OAc", "ωB97M-V": 5.78, "PBE0-D3(BJ)": 5.59, "r²SCAN-D4": 5.38, "B2GP-PLYP-D3(BJ)": 5.65, "CCSD(T)": 5.62}, {"member": "e⁻ + AlMe2(OAc) → AlMe2⁻ + OAc", "ωB97M-V": 5.23, "PBE0-D3(BJ)": 4.94, "r²SCAN-D4": 4.89, "B2GP-PLYP-D3(BJ)": 5.16, "CCSD(T)": 5.13}, {"member": "e⁻ + GaMe2(OAc) → GaMe2⁻ + OAc", "ωB97M-V": 4.09, "PBE0-D3(BJ)": 3.9, "r²SCAN-D4": 3.79, "B2GP-PLYP-D3(BJ)": 4.1, "CCSD(T)": 4.12}, {"member": "e⁻ + InMe2(OAc) → InMe2⁻ + OAc", "ωB97M-V": 3.43, "PBE0-D3(BJ)": 3.18, "r²SCAN-D4": 3.06, "B2GP-PLYP-D3(BJ)": 3.33, "CCSD(T)": 3.39}], "agreement": {"margin": 0.05, "all methods": {"on_each_member's_sign": {"agree": 4, "disagree": 0}, "on_each_pair's_order": {"agree": 6, "disagree": 0}}, "PBE0-D3(BJ) against ωB97M-V": {"on_each_member's_sign": {"agree": 4, "disagree": 0}, "on_each_pair's_order": {"agree": 6, "disagree": 0}, "mean_difference": -0.23, "mean_absolute_difference_as_percent_of_the_mean_size": 5.0, "mean_absolute_difference_in_changes_between_members_as_percent_of_their_mean_size": 4.4}, "r²SCAN-D4 against ωB97M-V": {"on_each_member's_sign": {"agree": 4, "disagree": 0}, "on_each_pair's_order": {"agree": 6, "disagree": 0}, "mean_difference": -0.353, "mean_absolute_difference_as_percent_of_the_mean_size": 7.6, "mean_absolute_difference_in_changes_between_members_as_percent_of_their_mean_size": 4.0}, "B2GP-PLYP-D3(BJ) against ωB97M-V": {"on_each_member's_sign": {"agree": 4, "disagree": 0}, "on_each_pair's_order": {"agree": 6, "disagree": 0}, "mean_difference": -0.0725, "mean_absolute_difference_as_percent_of_the_mean_size": 1.7, "mean_absolute_difference_in_changes_between_members_as_percent_of_their_mean_size": 5.5}, "CCSD(T) against ωB97M-V": {"on_each_member's_sign": {"agree": 4, "disagree": 0}, "on_each_pair's_order": {"agree": 6, "disagree": 0}, "mean_difference": -0.0675, "mean_absolute_difference_as_percent_of_the_mean_size": 1.8, "mean_absolute_difference_in_changes_between_members_as_percent_of_their_mean_size": 7.7}}}]}